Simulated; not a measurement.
{"formula": "Sc4Ir7Ge6", "space_group": "Im-3m", "property": "Mössbauer parameters", "of": {"nucleus": "193Ir"}, "method": {"name": "r²SCAN", "program": "dft", "known_error": "These runs use's own PAW data, which differ from the ground state's."}, "notes": ["Spin–orbit coupling is left out, which can move the gradients at and beside Ir. In our tests it moved some heavy elements' by next to nothing, and Bi's in Bi₂Se₃ by over half."], "values": {"sites": {"Ir1": {"isomer_shift_mm_per_s": -0.57, "quadrupole_splitting_mm_per_s": 0}, "Ir2": {"isomer_shift_mm_per_s": -0.13, "quadrupole_splitting_mm_per_s": 0.71, "Vzz_1e21_V_per_m2": 4.62, "asymmetry": 0, "Vzz_axis": "along ⟨100⟩"}}, "mean_isomer_shift_mm_per_s": -0.19}, "structure": {"cell": {"a": 8.147}, "sites": [["Sc", "8c", 0.25, 0.25, 0.25], ["Ir", "2a", 0, 0, 0], ["Ir", "12d", 0.25, 0, 0.5], ["Ge", "12e", 0.3131, 0, 0]], "relaxed_in": "r²SCAN", "starting_structure": "a calculated one from the Materials Project"}, "ground_state": {"method": "r²SCAN", "program": "dft", "energy_above_hull_meV_per_atom": 0, "magnetic_order": "none"}, "notes_on_the_results": {"notes": ["The parameters are for atoms at rest. Velocities are for the γ ray of 73 keV. The splitting has the sign of eQVzz, for the ground level's tabulated quadrupole moment Q of +751 mb (Stone, IAEA, INDC(NDS)-0833, 2021). A site's number counts its element's sites in the structure's order.", "By Löwdin's projections in the DFT code, Ir1's d orbitals hold 8.06 electrons; Ir2's d orbitals hold 8.07 electrons, and dxy + dx²−y² − (dxz + dyz)/2 − dz² is +0.16, with z along the axis of Vzz. These counts move charge from anions to cations, so they compare only between sites with like neighbours, and to about 0.03 electron. A positive imbalance makes Vzz more positive, but uneven p orbitals, which aren't counted, often outweigh it.", "The isomer shift is against Ir metal, from the density at the nucleus by a straight line that is fitted to the measured shifts of 7 sites. So few sites make the known error itself unsure, and five of them are complex ions, which we calculated in salts of our own choice."]}, "run_times": {"this_property": ["r²SCAN single point with electric field gradients (17 atoms, 9×9×9 k-mesh): 44 s on 4 vCPUs (Intel Xeon).", "r²SCAN single point with electric field gradients on a coarser k-mesh as a check (17 atoms, 7×7×7 k-mesh): 68 s on 4 vCPUs (Intel Xeon).", "r²SCAN single point (17 atoms, 7×7×7 k-mesh): 16 s on 4 vCPUs (AMD EPYC).", "Together these used 8.5 vCPU-minutes."]}}